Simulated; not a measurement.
{"formula": "Ti2FeCoIr2In2", "space_group": "P-4m2", "property": "orbital make-up of the electronic states", "method": {"name": "r²SCAN, with Löwdin's projections of the states", "program": "our DFT code", "known_error": "In our tests on 61 crystals, our DFT code and VASP agreed within 0.05 eV on a centre and 1 point on a share nine times in ten, but another choice of orbitals often changes a share by 10 to 60% of itself, and typically moves a centre by 0.1 eV, or by 0.3 for an early metal's d and 0.7 for a metal's p."}, "notes": ["Our DFT code projects the states on free atoms' orbitals, made orthogonal by Löwdin's method, and our own script averages over energy, so counts and shares are approximate.", "A shell's centre is the mean energy of the middle 80% of its filled states, over all its element's atoms, and its marks are the means around their 10% and 90% points. Its count includes its share of the bonds, so a formally empty shell has one too.", "Energies are from the Fermi level, and states are counted down to −12 eV, or −17 for Ti 3d, In 5s and In 5p. A shell may have gaps between its marks, so its centre is a mean and needn't be a level. Weight in a distant band can pull a mark far out, and the centre too.", "Densities of states are of both spins, and are converged to about 5%, except beside narrow peaks and in dips. Those at the Fermi level are averaged over about 0.1 eV, so beside a steep edge they take in its tail.", "The rest of the states lies in shells that aren't named, such as most elements' outer s, or in no orbital, as between the atoms. Most metals' empty p shells aren't projected on, so their neighbours' counts and shares take in part of that weight.", "These states are calculated without spin–orbit coupling, which would split In 5p and Ir 5d.", "The remaining notes are on the crystal's structure and ground state.", "r²SCAN puts the magnetic metals Cr, Fe and Co too low in energy beside many of their compounds, so one that has been made can seem unstable, most of all where that element is among its competing phases.", "r²SCAN can give a metal moments that are too large, or that the real one lacks, and can choose the wrong order."], "caution": "The crystal's structure or ground state is in some doubt; see the notes after the results.", "values": {"filled_shells": {"Ti 3d": {"electrons_per_atom": 2.8, "centre_eV": -2.19, "lower_mark_eV": -4.9, "upper_mark_eV": -0.5}, "Fe 3d": {"electrons_per_atom": 6.8, "centre_eV": -2.21, "lower_mark_eV": -3.9, "upper_mark_eV": -0.4}, "Co 3d": {"electrons_per_atom": 7.8, "centre_eV": -2.12, "lower_mark_eV": -3.8, "upper_mark_eV": -0.9}, "Ir 5d": {"electrons_per_atom": 8.1, "centre_eV": -3.01, "lower_mark_eV": -4.7, "upper_mark_eV": -1.4}, "In 5s": {"electrons_per_atom": 1.2, "centre_eV": -6.99, "lower_mark_eV": -8.8, "upper_mark_eV": -2.7}, "In 5p": {"electrons_per_atom": 2.6, "centre_eV": -3.59, "lower_mark_eV": -6.1, "upper_mark_eV": -0.8}}, "states_at_the_fermi_level_per_eV_per_atom": 0.45, "mean_states_per_eV_per_atom_in_ranges_from_the_fermi_level": {"−1.5 to 0 eV": 0.9, "−0.3 to 0 eV": 0.52, "0 to 0.3 eV": 0.44, "0 to 1.5 eV": 0.48}, "shares_at_the_fermi_level_percent": {"Fe 3d": 37, "Ti 3d": 22, "Ir 5d": 16, "In 5p": 9, "Co 3d": 8, "In 5s": 1, "the rest": 7}, "states_at_the_fermi_level_per_eV_per_atom_of_its_element": {"Ti 3d": 0.39, "Fe 3d": 1.33, "Co 3d": 0.3, "Ir 5d": 0.3, "In 5s": 0.023, "In 5p": 0.17}}, "structure": {"cell": {"a": 4.412, "c": 6.253}, "sites": [["Ti", "2g", 0, 0.5, 0.2493], ["Fe", "1a", 0, 0, 0], ["Co", "1c", 0.5, 0.5, 0.5], ["Ir", "1b", 0.5, 0.5, 0], ["Ir", "1d", 0, 0, 0.5], ["In", "2g", 0, 0.5, 0.7479]], "relaxed_in": "r²SCAN", "starting_structure": "a calculated one from the Open Quantum Materials Database"}, "ground_state": {"method": "r²SCAN", "program": "our DFT code", "energy_above_hull_meV_per_atom": 113, "magnetic_order": "antiferromagnetic", "kind_of_order_is_decided_in_this_method": false}, "notes_on_the_results": {"notes": ["Within 1.5 eV of the Fermi level the density of states, per eV and atom and averaged over about 0.1 eV, is highest (1.60) at the upper end of that range. Within 1.5 eV of the Fermi level it is lowest (0.14) at +1.00 eV.", "The remaining notes are on the crystal's structure and ground state.", "The magnetic order is undecided, since the lowest states are too close to rank with confidence."]}, "run_times": {"this_property": ["Our DFT code, r²SCAN single point with density of states (16 atoms, 6×6×6 k-mesh, 11×11×11 k-mesh for the density of states, spin-polarised): 4.1 min on 16 vCPUs (AMD EPYC)."]}}